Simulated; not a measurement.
{"formula": "MnCo3Pt12", "space_group": "P4/mmm", "property": "relaxed structure and formation energy", "method": {"name": "r²SCAN", "program": "our DFT code", "known_error": "On magnetic metals in our tests, it missed measured formation enthalpies by 0.08 eV per atom and volumes by 2% on average. Its competing phases and elements may have used any of our builds. Put on one zero, their energies agreed within 0.13 meV per atom in nine of ten, but about one magnetic run in fifty ended in another state."}, "notes": ["A learned potential took the relaxation's first steps, and DFT finished it. No distortion of lower symmetry was looked for, except any that an order of spins or orbitals brings, so the crystal may be unstable against one.", "In our tests the cohesive energies of 22 transition metals missed by 0.4 eV per atom on average, and a compound carries its elements' errors in proportion.", "The states at the Fermi level are averaged over about 0.1 eV.", "A label such as Co1 counts that element's sites, in the structure's order.", "The formation energy is relative to antiferromagnetic δ-Mn (lower in r²SCAN than its usual form), ferromagnetic fcc Co (lower in r²SCAN than its usual form) and fcc Pt.", "Our list of phases has no other structure of this formula, so none was compared.", "r²SCAN puts the magnetic metals Cr, Fe and Co too low in energy beside many of their compounds, so one that has been made can seem unstable, most of all where that element is among its competing phases. In our tests, the formation energies of CoSb, Co₂P, Zr₂Co, HfCo₂, FeGe, FeSi and Cr₃Si lay about 0.1 to 0.2 eV per atom above measured ones, but those of Pt's alloys with Cr or Fe (CrPt₃, FePt, FePt₃ and Fe₃Pt) lay about as far below.", "r²SCAN can give a metal moments that are too large, or that the real one lacks, and can choose the wrong order."], "structure": {"cell": {"a": 3.879, "c": 15.542}, "sites": [["Mn", "1a", 0, 0, 0], ["Co", "1b", 0, 0, 0.5], ["Co", "2g", 0, 0, 0.2518], ["Pt", "1c", 0.5, 0.5, 0], ["Pt", "1d", 0.5, 0.5, 0.5], ["Pt", "2h", 0.5, 0.5, 0.2516], ["Pt", "4i", 0, 0.5, 0.1274], ["Pt", "4i", 0, 0.5, 0.3759]], "relaxed_in": "r²SCAN", "before_relaxation": {"source": "a calculated one from the Alexandria database", "space_group": "P4/mmm", "cell": {"a": 3.892, "c": 15.641}, "sites": [["Mn", "1a", 0, 0, 0], ["Co", "1b", 0, 0, 0.5], ["Co", "2g", 0, 0, 0.2534], ["Pt", "1c", 0.5, 0.5, 0], ["Pt", "1d", 0.5, 0.5, 0.5], ["Pt", "2h", 0.5, 0.5, 0.2515], ["Pt", "4i", 0, 0.5, 0.1274], ["Pt", "4i", 0, 0.5, 0.3759]]}}, "values": {"formation_energy_eV_per_atom": -0.226, "energy_above_hull_meV_per_atom": 3, "cohesive_energy_eV_per_atom": 5.57, "band_gap_eV": 0.0, "states_at_fermi_level_per_eV_per_atom": 0.82, "unenhanced_sommerfeld_coefficient_mJ_per_K2_per_mol_of_atoms": 1.94, "density_g_per_cm3": 18.27, "volume_Å3_per_atom": 14.62, "magnetic_order": "ferromagnetic", "kind_of_order_is_decided_in_this_method": true, "net_moment_μB_per_formula_unit": 13.99, "formation_energy_with_spin_orbit_eV_per_atom": -0.209, "band_gap_with_spin_orbit_eV": 0.0, "states_at_fermi_level_with_spin_orbit_per_eV_per_atom": 0.83, "dimensions_of_bonding": 3, "is_polar": false, "nearest_neighbours_Å": {"Co–Pt": 2.73, "Mn–Pt": 2.74, "Pt–Pt": 2.74}, "neighbours": {"Mn": "12 Pt (4 at 2.74 and 8 at 2.77 Å) [cuboctahedron]", "Co1 and Co2": "12 Pt at 2.73 to 2.74 Å [cuboctahedron]", "Pt1": "4 Mn at 2.74 Å and 8 Pt at 2.77 Å [cuboctahedron]", "Pt2, Pt3 and Pt5": "8 Pt at 2.74 Å and 4 Co at 2.73 to 2.74 Å [cuboctahedron]", "Pt4": "8 Pt (6 at 2.74 and 2 at 2.77 Å), 2 Co at 2.74 Å and 2 Mn at 2.77 Å [cuboctahedron]"}, "shortest_distances_of_other_pairs_Å": {"Co–Co": 3.86, "Mn–Mn": 3.88, "Mn–Co": 3.91}, "lowest_mixture_of_other_formulas": [{"formula": "CoPt3", "space_group": "Pm-3m", "share_of_atoms": 0.75, "formation_energy_eV_per_atom": -0.134, "structure_is_from": "the Materials Project"}, {"formula": "MnPt3", "space_group": "Pm-3m", "share_of_atoms": 0.25, "formation_energy_eV_per_atom": -0.515, "structure_is_from": "the Materials Project"}], "energy_above_that_mixture_meV_per_atom": 3}, "notes_on_the_results": {"notes": ["The values with spin–orbit coupling rest on a further run, with no atom moved and the spins started along c. All the others leave it out. In our tests on six compounds, our DFT code and VASP differed by 0.01 eV per atom on average in the coupling's effect on the formation energy. The coupling's change in the states at the Fermi level is only rough, above all near a band's edge, since its tetrahedra aren't corrected for the bands' curvature.", "The hull is built from a list of measured and predicted phases of these elements, in the same method. Most of those were relaxed by a learned potential and then loosely by DFT, which in a few left the potential's cell as it was. Where a further search of such a phase's structure and magnetic order ended lower and lowers the hull, that result counts."]}, "run_times": {"relaxation_and_ground_state": ["The learned potential PET-OMat, first guess at the structure, which DFT may not use (16 atoms): 7 s on 4 vCPUs (Intel Xeon).", "Our DFT code, r²SCAN single point, 2 runs (16 atoms, spin-polarised): 32 s (36 k-points) and 2.1 min (200 k-points, light settings) on 4 vCPUs (Intel Xeon).", "Our DFT code, r²SCAN single point, 16 runs (spin-polarised): from 10 s (16 atoms, 243 k-points, light settings) to 1.8 min (64 atoms, 64 k-points, light settings) on 16 vCPUs, summing to 9.9 min.", "Our DFT code, r²SCAN relaxation, 3 runs (16 atoms, spin-polarised): from 21 s (196 k-points, 5 steps) to 44 s (864 k-points, 4 steps) on 16 vCPUs (AMD EPYC), summing to 1.8 min.", "Our DFT code, r²SCAN single point (32 atoms, 100 k-points, spin-polarised, light settings): 68 s on 16 vCPUs (Intel Xeon).", "Our DFT code, r²SCAN single point with band energies (16 atoms, 864 k-points, bands at 111 k-points, spin-polarised): 39 s on 16 vCPUs (AMD EPYC).", "Our DFT code, r²SCAN single point with density of states (16 atoms, 98 k-points, 784-point k-mesh for the density of states, spin-polarised): 16 s on 16 vCPUs (AMD EPYC).", "Our DFT code, r²SCAN+SOC single point with density of states (16 atoms, 98 k-points, 784-point k-mesh for the density of states): 66 s on 16 vCPUs (AMD EPYC).", "Together these used 4.2 vCPU-hours."]}}